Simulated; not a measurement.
{"formula": "FeCo2Al3", "space_group": "P4/mmm", "property": "altermagnetism and spin splitting", "method": {"name": "r²SCAN", "program": "dft", "known_error": "Its classing of a given order agreed with a second analysis for all 137 antiferromagnets in our tests, so it is as sure as the calculated order and structure."}, "notes": ["In the calculated order, spins are opposed in all of the Co–Co pairs at 2.79 Å and in all of the Fe–Fe pairs at 2.79 Å. The real crystal's pattern can be another.", "The remaining notes are on the crystal's structure and ground state.", "r²SCAN puts the magnetic metals Cr, Fe and Co too low in energy beside many of their compounds, so one that has been made can seem unstable, most of all where that element is among its competing phases.", "r²SCAN can give a metal moments that are too large, or that the real one lacks, and can choose the wrong order."], "values": {"is_altermagnet": false, "largest_spin_moment_within_a_sphere_μB": 2.07}, "structure": {"cell": {"a": 2.791, "c": 9.054}, "sites": [["Fe", "1a", 0, 0, 0], ["Co", "2g", 0, 0, 0.3398], ["Al", "1d", 0.5, 0.5, 0.5], ["Al", "2h", 0.5, 0.5, 0.179]], "relaxed_in": "r²SCAN", "starting_structure": "a calculated one from the Alexandria database"}, "ground_state": {"method": "r²SCAN", "program": "dft", "energy_above_hull_meV_per_atom": 12, "magnetic_order": "antiferromagnetic"}, "notes_on_the_results": {"notes": ["It isn't an altermagnet, since a translation takes one spin's atoms to the other's, which makes the two spins' bands the same at every k-point. None of the orders that were searched is one."]}}